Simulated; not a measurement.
{"material": "amorphous Co₇₁Ta₁₈P₁₁", "nominal_atomic_percent": {"Co": 71.0, "P": 11.0, "Ta": 18.0}, "how_its_cells_were_made": "The learned potential PET-OMat-S 1.0 cooled 4 melts of about 100 atoms (starting temperature 2000 to 2400 K) at 22 to 27 K/ps, with its pressure corrected to DFT's, to 45% of their starting temperature, and then to 300 K in a few ps. VASP, in r²SCAN at one k-point, with collinear spin from a ferromagnetic start, then relaxed each glass's atoms and volume at 0 K. So fast a quench leaves more disorder than a real glass has, and the composition may really crystallise or unmix.", "cell": "Number 2 of 4. One cell's values scatter about the glass's.", "atoms_in_the_cell": {"Co": 71, "P": 11, "Ta": 18}, "structure": {"method": "A learned potential's quench, relaxed in r²SCAN by VASP.", "cubic_cell_side_angstrom": 10.647, "positions_angstrom": {"Co": [[3.71, 1.1, 1.73], [10.42, 6.69, 2.78], [10.18, 0.12, 7.68], [9.11, 9.24, 2.69], [8.82, 1.58, 9.39], [0.36, 1.47, 9.96], [8.48, 1.55, 7.1], [5.02, 0.99, 10.24], [8.19, 5.91, 10.35], [9.82, 10.03, 9.89], [5.04, 1.67, 3.76], [3.52, 5.87, 4.11], [10.06, 10.58, 4.58], [1.6, 2.17, 1.35], [2.91, 7.92, 7.12], [5.11, 10.06, 2.99], [6.72, 4.92, 5.9], [0.94, 9.02, 3.45], [9.98, 7.53, 9.47], [1.97, 10.49, 0.11], [5.9, 9.16, 9.76], [9.53, 8.58, 7.46], [7.69, 10.0, 8.41], [1.42, 1.33, 5.97], [7.37, 0.36, 3.6], [2.51, 4.6, 0.84], [10.58, 2.42, 7.81], [1.01, 4.63, 8.73], [4.8, 3.27, 0.81], [4.73, 4.12, 4.95], [3.19, 0.04, 4.23], [7.36, 0.3, 10.56], [6.86, 8.55, 3.88], [10.52, 2.69, 4.78], [8.16, 8.5, 10.47], [3.44, 10.39, 6.51], [8.8, 3.72, 5.93], [4.22, 1.6, 7.9], [1.54, 7.06, 4.81], [6.86, 9.33, 1.58], [5.0, 3.93, 7.31], [3.64, 2.07, 5.59], [8.73, 6.12, 6.63], [5.5, 8.66, 7.11], [6.62, 1.73, 8.51], [8.27, 2.79, 3.1], [2.78, 9.48, 2.21], [5.48, 10.47, 5.21], [5.9, 6.23, 3.93], [6.14, 1.35, 1.77], [0.19, 5.84, 0.43], [2.05, 3.77, 4.89], [10.61, 5.37, 5.03], [0.03, 0.16, 1.6], [3.54, 4.65, 9.13], [2.39, 3.0, 7.39], [3.41, 8.2, 0.25], [6.05, 7.2, 0.41], [5.93, 5.15, 9.81], [6.15, 3.75, 3.03], [9.49, 3.83, 9.83], [9.82, 2.44, 1.27], [4.64, 7.09, 8.76], [1.08, 9.09, 8.74], [4.84, 7.79, 2.43], [0.5, 6.89, 7.12], [4.98, 6.43, 6.31], [4.69, 5.42, 1.96], [8.19, 7.19, 1.91], [9.06, 4.77, 1.59], [1.83, 0.75, 8.2]], "P": [[5.75, 0.13, 7.38], [8.49, 0.75, 1.73], [5.28, 3.14, 9.34], [0.73, 3.67, 0.11], [3.99, 6.1, 0.06], [4.67, 9.89, 0.81], [7.07, 7.27, 5.68], [9.65, 5.63, 8.57], [0.55, 4.09, 6.58], [6.86, 5.37, 1.62], [8.67, 1.57, 4.94]], "Ta": [[1.32, 1.19, 3.44], [6.42, 2.29, 5.8], [1.96, 6.83, 9.36], [7.62, 4.05, 8.16], [2.88, 2.31, 9.93], [3.94, 8.32, 4.81], [3.64, 9.69, 8.86], [8.38, 5.34, 3.96], [3.37, 3.41, 2.87], [7.35, 3.06, 0.41], [7.22, 7.23, 8.38], [9.59, 7.83, 4.86], [7.8, 9.92, 5.94], [0.51, 4.21, 2.8], [2.8, 5.46, 6.75], [1.18, 9.4, 6.06], [0.41, 8.44, 0.86], [2.28, 6.76, 2.2]]}}, "density": {"method": "The volume that VASP's r²SCAN gave after the learned potential's quench.", "known_error": "Against 31 measured amorphous metals it was 3% high on average, and its root-mean-square error in a change was 9%.", "g_per_cm3": 10.7}}